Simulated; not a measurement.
{"formula": "V4O5F7", "space_group": "P2_1", "property": "Bader charges", "method": {"name": "r²SCAN+U (U = 1 eV on V), with Bader's analysis of the density", "program": "our DFT code", "known_error": "In our tests on over 100 crystals, our DFT code's and VASP's mean charges of an element differed by 0.01 e in the median, and by about 0.3 e at most, in perchlorates, where our DFT code's match a calculation with all the electrons."}, "notes": ["Sites are numbered by element in the order of the structure's list, and are given only where an element's atoms differ by 0.05 e or more.", "A Bader charge is not an oxidation state: in a salt it's usually smaller, and in an alloy it also counts how the atoms share the space.", "Our own script averages the atoms' charges, and gives any maximum of the density on a bond between two like atoms of a non-metal or metalloid to those atoms.", "The remaining notes are on the crystal's structure and ground state.", "In our tests on five chlorides and bromides, the gap in r²SCAN with a U was up to 1.5 eV too narrow. We have tested no fluoride, whose gap may be several eV too narrow.", "r²SCAN+U can choose the wrong magnetic order, or give one to a crystal that really has none.", "A U can give moments to a compound with one d electron that really has none, as it does the metal SrVO₃, and VO₂, whose ions really pair.", "With a U, an order of the d orbitals can distort a crystal far more than it really does."], "values": {"mean_charges_e": {"V": 2.33, "O": -0.88, "F": -0.7}, "charges_of_unlike_sites_e": {"V1": 2.29, "V2": 2.3, "V3": 2.42, "V4": 2.31, "O1": -0.87, "O2": -0.83, "O3": -0.89, "O4": -0.9, "O5": -0.89}, "mean_basin_volumes_Å3": {"V": 6.9, "O": 14.5, "F": 13.6}}, "structure": {"cell": {"a": 8.822, "b": 5.126, "c": 9.162, "beta": 108.38}, "sites": [["V", "2a", 0.1122, 0, 0.1446], ["V", "2a", 0.145, 0.4734, 0.6136], ["V", "2a", 0.3554, 0.9335, 0.8805], ["V", "2a", 0.3763, 0.4504, 0.3626], ["O", "2a", 0.0042, 0.0638, 0.2539], ["O", "2a", 0.2504, 0.9012, 0.9954], ["O", "2a", 0.2514, 0.402, 0.5008], ["O", "2a", 0.2929, 0.6912, 0.7551], ["O", "2a", 0.299, 0.1976, 0.2539], ["F", "2a", 0.0475, 0.286, 0.0021], ["F", "2a", 0.0472, 0.7834, 0.5008], ["F", "2a", 0.2067, 0.1837, 0.7548], ["F", "2a", 0.2081, 0.6846, 0.2437], ["F", "2a", 0.447, 0.7819, 0.4925], ["F", "2a", 0.4556, 0.2853, 0.999], ["F", "2a", 0.491, 0.0781, 0.7513]], "relaxed_in": "r²SCAN+U (U = 1 eV on V)", "starting_structure": "a calculated one from the Materials Project"}, "ground_state": {"method": "r²SCAN+U", "program": "our DFT code", "energy_above_hull_meV_per_atom": 11, "magnetic_order": "antiferromagnetic"}, "notes_on_the_results": {"notes": ["The remaining notes are on the crystal's structure and ground state.", "The crystal's relaxation began in space group C2 with 16 atoms in the primitive cell, and didn't keep that symmetry."]}, "run_times": {"this_property": ["Our DFT code, r²SCAN+U single point with Bader charges (64 atoms, 48 k-points, spin-polarised): 9.2 min on 16 vCPUs (Intel Xeon)."]}}